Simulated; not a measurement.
{"step": "cyclo[C(O)CH2CH2CCHCH2CH2CH]* → cyclo[C(O)CCH2CH2CHCCH2CH2]* + H*", "face": "Pt(111)", "about": "Part of a network of reactions for the thermal atomic layer deposition of Pt on itself. The slab was cut from the crystal at rev-vdW-DF2's lattice (a = 3.954 Å), and is 6.8 Å thick, with its lowest 50% of atoms held. In rev-vdW-DF2's tests of this slab with Cl, CO and an adatom, a finer k-mesh than the energies' moved an energy of adsorption by up to 0.02 eV (1.5%), a wider cell (where the site was the same) by 0.03 eV (1.7%), and more held layers by 0.04 eV (2.7%), where the percentages are of those energies' mean size.", "method": "Plane-wave PAW DFT in our DFT code. rev-vdW-DF2 made the structures and vibrations, from starts that learned potentials proposed, and r²SCAN+rVV10, optB88-vdW and RPBE are single points on those structures. optB88-vdW is close kin to rev-vdW-DF2, so their agreement shows little, and RPBE has no dispersion, so it binds large fragments too weakly. A star marks what is adsorbed. Each fragment is alone in its cell on a clean face, where a film that grows is crowded and rough. Energies are electronic, with no zero-point energy unless they say so. The slab is Pt76, with its lowest 38 atoms held, in a cell of 1.29 nm² by 25 Å, with a dipole correction. Its k-mesh is 2×2 shifted for structures and 3×3 shifted for energies, which are extrapolated from a Gaussian smearing of 0.2 eV. Each energy had a search for lower electronic states. rev-vdW-DF2's also tested for a magnet, and the other methods have spin only where it found one. Wavenumbers are with the slab held still, so by the reduced mass the stretch of a bond to one of its atoms is too low, by up to about half where that atom is much the lighter. Reactants and products are each at their lowest found, and apart, from runs that aren't among those timed here. Atoms count as bonded within 1.22 times the sum of their covalent radii plus 0.1 Å, and hollows of different stacking aren't told apart.", "search": "The learned potential PET-MAD began 18 scans and 40 guesses with the bonds half made, and refined the lowest, which it also tried at 24 other places. Another learned potential climbed from 32 copies of the lowest tops. DFT tried 1 of the lowest paths, and a lower one may exist. Moves between sites and conformers are taken to be faster than the step. One calculator jumped between all these structures, which is the likely cause of any warning on its trajectory's energy.", "known_errors": ["Against 15 barriers of small molecules on Ru, Rh, Ir and NiAl, derived from measurements (three are those of functionals that match molecular beams, one of them RPBE), the mean absolute error was 0.41 eV (46% of the mean size) in rev-vdW-DF2, 0.50 (55%) in r²SCAN+rVV10, 0.35 (39%) in optB88-vdW and 0.16 (18%) in RPBE. On average rev-vdW-DF2 put the 7 from the gas 0.56 eV (77%) too low, the 5 splittings on the surface 0.29 eV (31%) too low and the 3 recombinations 0.28 eV (22%) too high. In rev-vdW-DF2, 29 differences between them of over 0.2 eV (0.87 on average) were 58% off, and 86% had the right sign. So rev-vdW-DF2 missed our pass mark (0.2 eV and 25%, with differences under 50% off and 85% right in sign). RPBE met it. Trends between faces are barely tested. No measured case had a halogen, a precursor or a large ligand, or was on Mo or a silicide.", "A random 162 steps were searched again on PET-MAD alone, about three times as hard and from another seed. In rev-vdW-DF2 its top was over 0.1 eV lower (about 14% of a typical barrier) in 24, and that much higher in 11. Only 10 of the lower ones were converged saddles that lead to the products, and those were at most 0.5 eV lower.", "As a test of the program alone, VASP made r²SCAN+rVV10 single points on the same structures for 1099 steps of smaller fragments without spin. Its barriers differed from our DFT code's by a mean 0.004 eV (0.6% of their mean size), and by at most 0.03."], "outcome": "The top is a saddle that was converged on DFT's forces, with a negative curvature along its mode. DFT relaxations from its two sides gave the structures before and after it. Those could stop at 0.05 eV/Å, so either may be a shelf and no true minimum.", "top_above_the_reactants_eV": {"rev-vdW-DF2": 0.51, "r²SCAN+rVV10": 0.45, "optB88-vdW": 0.64, "RPBE": 0.7, "range": "0.25 eV, 43% of their mean size (0.19 eV without RPBE)"}, "reaction_energy_eV": {"rev-vdW-DF2": -0.11, "r²SCAN+rVV10": -0.24, "optB88-vdW": 0.04, "RPBE": 0.09, "range": "0.33 eV, 275% of their mean size (0.28 eV without RPBE)", "signs": "differ"}, "rates": {"about": "By transition-state theory, at kT/h over the highest in free energy of the top and the two sides, with no tunnelling, diffusion or count of equivalent paths. Where two fragments meet, a constant is per site, and is to be multiplied by both coverages. The adsorbate's atoms vibrate harmonically on a rigid slab, with imaginary modes and those under 50 cm⁻¹ raised to that, which understates the entropy of what is loosely bound.", "°C": [200, 300, 400], "forward": {"rev-vdW-DF2_zero_point_change_to_the_top_eV": -0.15, "rev-vdW-DF2_prefactor_over_the_top_at_300_°C_per_s": "5.5e+12", "log10_rate_constant_per_s": {"rev-vdW-DF2": [8.9, 9.6, 10.1], "r²SCAN+rVV10": [9.5, 10.1, 10.6], "optB88-vdW": [7.5, 8.4, 9.1], "RPBE": [6.9, 8.0, 8.7], "range": [2.6, 2.1, 1.9], "range_without_RPBE": [2.0, 1.7, 1.5]}}, "backward": {"rev-vdW-DF2_zero_point_change_to_the_top_eV": 0.02, "rev-vdW-DF2_prefactor_over_the_top_at_300_°C_per_s": "1.0e+13", "log10_rate_constant_per_s": {"rev-vdW-DF2": [6.1, 7.4, 8.2], "r²SCAN+rVV10": [5.4, 6.7, 7.7], "optB88-vdW": [6.3, 7.5, 8.3], "RPBE": [6.3, 7.5, 8.3], "range": [0.9, 0.8, 0.6], "range_without_RPBE": [0.9, 0.8, 0.6]}}}, "in_rev-vdW-DF2": {"apart": {"cyclo[C(O)CH2CH2CCHCH2CH2CH]*": "O to 1 Pt; C to 1 Pt (×2); C to 2 Pt", "H*": "H to 3 Pt", "cyclo[C(O)CCH2CH2CHCCH2CH2]*": "O to 1 Pt; C to 2 Pt (×2); C to 1 Pt"}, "along_the_path": {"before": {"eV_against_the_top_on_the_structures_mesh": -0.43, "parting_C3–H4_Å": 1.12, "bonded": "O to 1 Pt; C to 1 Pt (×2); C to 2 Pt"}, "top": {"eV_against_the_top_on_the_structures_mesh": 0.0, "parting_C3–H4_Å": 1.56, "bonded": "O to 1 Pt; C to 2 Pt (×2); H to 1 Pt; C to 1 Pt"}, "after": {"eV_against_the_top_on_the_structures_mesh": -0.53, "parting_C3–H4_Å": 2.96, "bonded": "O to 1 Pt; C to 2 Pt (×2); H to 2 Pt; C to 1 Pt"}}, "at_the_top": {"bonds_to_the_slab_Å": {"O1–Pt(s)": [2.14], "C3–Pt(s)": [2.15, 2.2], "H4–Pt(s)": [1.63], "C11–Pt(s)": [2.1], "C13–Pt(s)": [2.03, 2.12]}, "own_bonds_Å": {"O1–C2": 1.27, "C2–C3": 1.46, "C3–C5": 1.53, "C5–C8": 1.55, "C8–C11": 1.53, "C11–C13": 1.49, "C13–C14": 1.53, "C2–C17": 1.51, "C14–C17": 1.56}, "bader_charge_e": -0.13, "bader_charges_e": {"O1": -1.04, "C2": 0.8, "C3": -0.16, "C5": 0.03, "C8": 0.04, "C11": -0.03, "C13": -0.12, "C14": 0.04, "C17": 0.03}, "work_function_eV": {"clean": 5.95, "with_it": 4.62}, "d_band_centre_of_the_bonded_atoms_when_clean_eV": -2.18, "largest_move_of_a_slab_atom_Å": 0.23, "wavenumbers_cm-1": "774i 131 142 170 205 221 233 261 284 322 352 389 429 472 535 547 566 629 666 682 751 799 825 846 865 932 949 961 1001 1015 1051 1095 1123 1158 1170 1178 1231 1245 1265 1281 1292 1316 1396 1397 1413 1421 1444 1930 2763 2890 2893 2905 2915 2936 2967 2981 3031", "structure_Å": "O1 0.00 0.00 2.13; C2 -0.99 0.72 2.47; C3 -1.37 1.98 1.82; H4 0.00 2.72 1.81; C5 -2.24 2.96 2.61; H6 -1.72 3.21 3.56; H7 -2.25 3.92 2.05; C8 -3.71 2.59 2.96; H9 -3.76 2.16 3.98; H10 -4.28 3.53 3.01; C11 -4.47 1.61 2.05; H12 -5.45 1.40 2.50; C13 -3.75 0.36 1.70; C14 -3.14 -0.49 2.81; H15 -3.93 -0.72 3.56; H16 -2.81 -1.46 2.39; C17 -1.91 0.15 3.52; H18 -2.22 0.92 4.24; H19 -1.36 -0.63 4.06; Pt(s) 0.29 -0.09 0.01; Pt(s) -0.12 2.74 0.19; Pt(s) -2.39 0.99 0.20; Pt(s) -4.95 2.27 0.13; Pt(s) -4.63 -0.62 0.15"}}, "run_times": ["a search for a fragment's poses with the learned potential PET-MAD (95 atoms): 1,004 s on 16 vCPUs (Intel Xeon).", "a search for a step's saddles with the learned potential PET-MAD (95 atoms): 651 s on 16 vCPUs (AMD EPYC).", "rev-vdW-DF2 search for a saddle and its ends in our DFT code, with the learned potential PET-MAD choosing the steps (95 atoms): 1,141 s on 16 vCPUs (Intel Xeon).", "rev-vdW-DF2 relaxation of a slab in our DFT code (76 atoms): 85 s on 16 vCPUs (Intel Xeon).", "rev-vdW-DF2 single point on a slab in our DFT code, with a search for lower electronic states, 3 runs (76 to 95 atoms): 26 to 601 s each on 16 vCPUs (AMD EPYC).", "r²SCAN+rVV10 single point on a slab in our DFT code, with a search for lower electronic states, 2 runs (76 to 95 atoms): 201 to 719 s each on 16 vCPUs (AMD EPYC, Intel Xeon).", "optB88-vdW single point on a slab in our DFT code, with a search for lower electronic states, 2 runs (76 to 95 atoms): 106 to 186 s each on 16 vCPUs (AMD EPYC, Intel Xeon).", "RPBE single point on a slab in our DFT code, with a search for lower electronic states, 2 runs (76 to 95 atoms): 88 to 196 s each on 16 vCPUs (Intel Xeon).", "searches for saddles and their ends with a learned potential, and not DFT (95 atoms): 19 s on one shared H100.", "rev-vdW-DF2 force constants of an adsorbate by finite differences in our DFT code, 4 runs (95 atoms): 552 to 1,358 s each on 16 vCPUs (AMD EPYC, Intel Xeon)."]}